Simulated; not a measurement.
{"series": "Hf0.5Zr0.5O2 with 2 X on cation sites and 4 Ta on cation sites, in a cell of 32 formula units, stress-free", "what_changes": "the element X", "about": "These values are gathered from the members' own records, and the series may have further members that aren't given here. A pair of members is compared in the methods that have both. The methods disagree on it if two put it in opposite orders, each by more than any stated margin, and it's otherwise too close to tell if one is within that margin. Signs are counted likewise. A percentage is null where the mean size is within the margin. Agreement between methods doesn't show that they're right.", "quantities": [{"quantity": "the monoclinic (P2₁/c) phase's energy over the polar phase's, in meV per formula unit", "methods_and_checks": ["DFT, from structures that the learned potential PET-MAD proposed. Each semilocal functional has its own relaxations, and any other method is a single point on those of r²SCAN+rVV10. The nearest checks against measurements follow, for r²SCAN+rVV10. The tetragonal phase's energy over the monoclinic's at 0 K, against the heats of that change in hot HfO2 and ZrO2: 28% too high on 2 values (mark 30%); the change is 98% off. This missed our marks. Whether the dopants with which one lab found a high remanent polarisation (Y, La, Sr, Ba, Nd, Sm and Er) favour polar over monoclinic HfO2, at 6.25%, more than those with a low one (Al, Ga, In, Mg, Co and Ni): 42 of 42 pairs go the right way. This met our marks. The order within either group wasn't tested. Which way HfO2's phases move with more Y, Sr, Ba, Mg or Ce, against experiment: 5 of 6 go the right way. This met our marks. The wrong one is Mg's."], "members": [{"member": "Mg", "r²SCAN+rVV10": -51.6, "r²SCAN": -67.0, "PBEsol": -67.5, "LDA": -56.3, "HSE06": -77.0}, {"member": "Ca", "r²SCAN+rVV10": -52.2, "r²SCAN": -67.5, "PBEsol": -68.5, "LDA": -57.5, "HSE06": -77.7}, {"member": "Sr", "r²SCAN+rVV10": -48.5, "r²SCAN": -62.4, "PBEsol": -64.2, "LDA": -52.8, "HSE06": -72.2}, {"member": "Ba", "note": "Its own record lists a doubt. The cell that is listed as the monoclinic phase is strongly distorted, and lies 28% of the way to the tetragonal phase.", "r²SCAN": -65.7, "PBEsol": -59.9, "LDA": -46.2, "HSE06": -83.6}]}, {"quantity": "the tetragonal (P4₂/nmc) phase's energy over the polar phase's, in meV per formula unit", "methods_and_checks": ["DFT, from structures that the learned potential PET-MAD proposed. Each semilocal functional has its own relaxations, and any other method is a single point on those of r²SCAN+rVV10. The nearest checks against measurements follow, for r²SCAN+rVV10. The tetragonal phase's energy over the monoclinic's at 0 K, against the heats of that change in hot HfO2 and ZrO2: 28% too high on 2 values (mark 30%); the change is 98% off. This missed our marks. Whether the dopants with which one lab found a high remanent polarisation (Y, La, Sr, Ba, Nd, Sm and Er) favour polar over monoclinic HfO2, at 6.25%, more than those with a low one (Al, Ga, In, Mg, Co and Ni): 42 of 42 pairs go the right way. This met our marks. The order within either group wasn't tested. Which way HfO2's phases move with more Y, Sr, Ba, Mg or Ce, against experiment: 5 of 6 go the right way. This met our marks. The wrong one is Mg's."], "members": [{"member": "Mg", "note": "Its own record lists a doubt. The cell that is listed as tetragonal is so only on average. It has distorted with the cell's own period, and only 69% of the Hf and Zr that could have eight bonds keep them. An undistorted tetragonal phase would lie higher.", "r²SCAN+rVV10": 40.1, "r²SCAN": 39.8, "PBEsol": 37.4, "LDA": 30.8, "HSE06": 38.7}, {"member": "Ca", "note": "Its own record lists a doubt. The cell that is listed as tetragonal is so only on average. It has distorted with the cell's own period, and only 35% of the Hf and Zr that could have eight bonds keep them. An undistorted tetragonal phase would lie higher. In LDA, the tetragonal phase distorted past our own limits for counting it as that phase.", "r²SCAN+rVV10": 31.5, "r²SCAN": 23.8, "PBEsol": 30.7, "HSE06": 21.6}, {"member": "Sr", "note": "Its own record lists a doubt. The cell that is listed as tetragonal is so only on average. It has distorted with the cell's own period, and only 42% of the Hf and Zr that could have eight bonds keep them. An undistorted tetragonal phase would lie higher.", "r²SCAN+rVV10": 3.4, "r²SCAN": 7.2, "PBEsol": 3.7, "LDA": -4.5, "HSE06": 9.2}, {"member": "Ba", "note": "No value, as the tetragonal phase distorted past our own limits for counting it as that phase."}], "agreement": {"margin": 2.0, "all methods": {"on_each_member's_sign": {"agree": 2, "disagree": 1}, "on_each_pair's_order": {"agree": 3, "disagree": 0}}, "r²SCAN against r²SCAN+rVV10": {"on_each_member's_sign": {"agree": 3, "disagree": 0}, "on_each_pair's_order": {"agree": 3, "disagree": 0}, "mean_difference": -1.4, "mean_absolute_difference_as_percent_of_the_mean_size": 15.7, "mean_absolute_difference_in_changes_between_members_as_percent_of_their_mean_size": 31.3}, "PBEsol against r²SCAN+rVV10": {"on_each_member's_sign": {"agree": 3, "disagree": 0}, "on_each_pair's_order": {"agree": 3, "disagree": 0}, "mean_difference": -1.07, "mean_absolute_difference_as_percent_of_the_mean_size": 5.1, "mean_absolute_difference_in_changes_between_members_as_percent_of_their_mean_size": 8.2}, "HSE06 against r²SCAN+rVV10": {"on_each_member's_sign": {"agree": 3, "disagree": 0}, "on_each_pair's_order": {"agree": 3, "disagree": 0}, "mean_difference": -1.83, "mean_absolute_difference_as_percent_of_the_mean_size": 22.8, "mean_absolute_difference_in_changes_between_members_as_percent_of_their_mean_size": 42.8}, "LDA against r²SCAN+rVV10": {"on_each_member's_sign": {"agree": 1, "disagree": 1}, "on_each_pair's_order": {"agree": 1, "disagree": 0}, "mean_difference": -8.6, "mean_absolute_difference_as_percent_of_the_mean_size": 39.5, "mean_absolute_difference_in_changes_between_members_as_percent_of_their_mean_size": 3.8}}}, {"quantity": "the polar phase's gap, in eV", "methods_and_checks": ["DFT, from structures that the learned potential PET-MAD proposed. Each semilocal functional has its own relaxations, and any other method is a single point on those of r²SCAN+rVV10. The gap counts a defect's level. The nearest checks against measurements follow. The HSE06 gap, against a film of Hf0.5Zr0.5O2: 6% too high on 1 value (mark 10%). This met our marks."], "members": [{"member": "Mg", "r²SCAN+rVV10": 3.95, "r²SCAN": 3.99, "PBEsol": 3.48, "LDA": 3.44, "HSE06": 5.04}, {"member": "Ca", "r²SCAN+rVV10": 3.97, "r²SCAN": 4.0, "PBEsol": 3.49, "LDA": 3.47, "HSE06": 5.06}, {"member": "Sr", "r²SCAN+rVV10": 4.04, "r²SCAN": 4.06, "PBEsol": 3.55, "LDA": 3.53, "HSE06": 5.15}, {"member": "Ba", "r²SCAN+rVV10": 3.53, "r²SCAN": 3.58, "PBEsol": 3.1, "LDA": 2.99, "HSE06": 4.6}], "agreement": {"margin": 0.03, "all methods": {"on_each_member's_sign": {"agree": 4, "disagree": 0}, "on_each_pair's_order": {"agree": 5, "disagree": 0, "too_close_to_tell": 1}}, "r²SCAN against r²SCAN+rVV10": {"on_each_member's_sign": {"agree": 4, "disagree": 0}, "on_each_pair's_order": {"agree": 5, "disagree": 0, "too_close_to_tell": 1}, "mean_difference": 0.035, "mean_absolute_difference_as_percent_of_the_mean_size": 0.9, "mean_absolute_difference_in_changes_between_members_as_percent_of_their_mean_size": 6.5}, "PBEsol against r²SCAN+rVV10": {"on_each_member's_sign": {"agree": 4, "disagree": 0}, "on_each_pair's_order": {"agree": 5, "disagree": 0, "too_close_to_tell": 1}, "mean_difference": -0.468, "mean_absolute_difference_as_percent_of_the_mean_size": 12.1, "mean_absolute_difference_in_changes_between_members_as_percent_of_their_mean_size": 12.3}, "LDA against r²SCAN+rVV10": {"on_each_member's_sign": {"agree": 4, "disagree": 0}, "on_each_pair's_order": {"agree": 5, "disagree": 0, "too_close_to_tell": 1}, "mean_difference": -0.515, "mean_absolute_difference_as_percent_of_the_mean_size": 13.3, "mean_absolute_difference_in_changes_between_members_as_percent_of_their_mean_size": 7.7}, "HSE06 against r²SCAN+rVV10": {"on_each_member's_sign": {"agree": 4, "disagree": 0}, "on_each_pair's_order": {"agree": 5, "disagree": 0, "too_close_to_tell": 1}, "mean_difference": 1.09, "mean_absolute_difference_as_percent_of_the_mean_size": 28.1, "mean_absolute_difference_in_changes_between_members_as_percent_of_their_mean_size": 7.7}}}, {"quantity": "the barrier to uniform reversal by the tetragonal structure, in meV per formula unit", "methods_and_checks": ["DFT, from structures that the learned potential PET-MAD proposed. Each semilocal functional has its own relaxations, and any other method is a single point on those of r²SCAN+rVV10. A barrier is its top over the starting state, so it leaves out the larger climb from any lower structure on the way. Barriers have no measured values. The nearest checks against measurements follow, for r²SCAN+rVV10. The steepest slope of a uniform reversal's energy against its polarisation, on the route where it's least, against the coercive fields along c of (111) HfO2 films with Ce, Y or Zr: 7.7 times as large on 5 values (mark 50%). This missed our marks. Films switch by nuclei and moving walls."], "members": [{"member": "Mg", "r²SCAN+rVV10": 55.9, "r²SCAN": 51.1, "PBEsol": 53.9, "LDA": 55.3, "HSE06": 49.4}, {"member": "Ca", "note": "Its own record lists a doubt. In r²SCAN the band by the tetragonal structure doubles back, so its top (49.6 meV per formula unit) isn't counted as this route's barrier.", "r²SCAN+rVV10": 52.5, "PBEsol": 51.1, "LDA": 47.7, "HSE06": 47.6}, {"member": "Sr", "r²SCAN+rVV10": 47.5, "r²SCAN": 46.5, "PBEsol": 45.6, "LDA": 43.7, "HSE06": 47.5}, {"member": "Ba", "r²SCAN": 36.7, "PBEsol": 37.3, "LDA": 40.9, "HSE06": 33.4}]}, {"quantity": "the barrier to uniform reversal across the cation planes, in meV per formula unit", "methods_and_checks": ["DFT, from structures that the learned potential PET-MAD proposed. Each semilocal functional has its own relaxations, and any other method is a single point on those of r²SCAN+rVV10. A barrier is its top over the starting state, so it leaves out the larger climb from any lower structure on the way. Barriers have no measured values. The nearest checks against measurements follow, for r²SCAN+rVV10. The steepest slope of a uniform reversal's energy against its polarisation, on the route where it's least, against the coercive fields along c of (111) HfO2 films with Ce, Y or Zr: 7.7 times as large on 5 values (mark 50%). This missed our marks. Films switch by nuclei and moving walls."], "members": [{"member": "Mg", "r²SCAN+rVV10": 153.0, "r²SCAN": 165.1, "PBEsol": 155.2, "LDA": 152.1, "HSE06": 182.7}, {"member": "Ca", "r²SCAN+rVV10": 144.0, "r²SCAN": 154.9, "PBEsol": 142.6, "LDA": 140.1, "HSE06": 171.7}, {"member": "Sr", "r²SCAN+rVV10": 142.6, "r²SCAN": 155.6, "PBEsol": 143.2, "LDA": 139.7, "HSE06": 173.4}, {"member": "Ba", "r²SCAN+rVV10": 88.6, "r²SCAN": 96.8, "PBEsol": 88.2, "LDA": 87.8, "HSE06": 108.5}], "agreement": {"margin": 2.0, "all methods": {"on_each_member's_sign": {"agree": 4, "disagree": 0}, "on_each_pair's_order": {"agree": 5, "disagree": 0, "too_close_to_tell": 1}}, "r²SCAN against r²SCAN+rVV10": {"on_each_member's_sign": {"agree": 4, "disagree": 0}, "on_each_pair's_order": {"agree": 5, "disagree": 0, "too_close_to_tell": 1}, "mean_difference": 11.1, "mean_absolute_difference_as_percent_of_the_mean_size": 8.4, "mean_absolute_difference_in_changes_between_members_as_percent_of_their_mean_size": 8.0}, "PBEsol against r²SCAN+rVV10": {"on_each_member's_sign": {"agree": 4, "disagree": 0}, "on_each_pair's_order": {"agree": 5, "disagree": 0, "too_close_to_tell": 1}, "mean_difference": 0.25, "mean_absolute_difference_as_percent_of_the_mean_size": 0.9, "mean_absolute_difference_in_changes_between_members_as_percent_of_their_mean_size": 6.1}, "LDA against r²SCAN+rVV10": {"on_each_member's_sign": {"agree": 4, "disagree": 0}, "on_each_pair's_order": {"agree": 5, "disagree": 0, "too_close_to_tell": 1}, "mean_difference": -2.13, "mean_absolute_difference_as_percent_of_the_mean_size": 1.6, "mean_absolute_difference_in_changes_between_members_as_percent_of_their_mean_size": 5.8}, "HSE06 against r²SCAN+rVV10": {"on_each_member's_sign": {"agree": 4, "disagree": 0}, "on_each_pair's_order": {"agree": 5, "disagree": 0, "too_close_to_tell": 1}, "mean_difference": 27.0, "mean_absolute_difference_as_percent_of_the_mean_size": 20.5, "mean_absolute_difference_in_changes_between_members_as_percent_of_their_mean_size": 17.8}}}, {"quantity": "the barrier on the lowest free path found, in meV per formula unit", "methods_and_checks": ["DFT, from structures that the learned potential PET-MAD proposed. Each semilocal functional has its own relaxations, and any other method is a single point on those of r²SCAN+rVV10. A barrier is its top over the starting state, so it leaves out the larger climb from any lower structure on the way. On a free path the rows of atoms needn't reverse in step, so its barrier depends on the cell's size. The main method is r²SCAN+rVV10. The other methods have only the saddle that is highest in the main one. Barriers have no measured values. The nearest checks against measurements follow, for r²SCAN+rVV10. The steepest slope of a uniform reversal's energy against its polarisation, on the route where it's least, against the coercive fields along c of (111) HfO2 films with Ce, Y or Zr: 7.7 times as large on 5 values (mark 50%). This missed our marks. Films switch by nuclei and moving walls."], "members": [{"member": "Mg", "r²SCAN+rVV10": 46.0, "r²SCAN": 40.4, "PBEsol": 43.5, "LDA": 45.2}, {"member": "Ca", "r²SCAN+rVV10": 40.3, "PBEsol": 38.3, "LDA": 32.9, "HSE06": 36.7}, {"member": "Sr", "r²SCAN+rVV10": 27.2, "r²SCAN": 22.8, "PBEsol": 26.3, "LDA": 29.0, "HSE06": 21.7}, {"member": "Ba", "note": "Its own record lists a doubt. In LDA no saddle was found near the free path's top, so it has no value there. On the free path HSE06 has only a point at the r²SCAN+rVV10 top, and is much lower there. Its own top may lie elsewhere on that path and be higher. The free path's top lies at 0.21 eV a cell in PET-MAD and 0.56 in r²SCAN+rVV10, where an atom has moved 0.32 Å from the path. So the search is a poor guide here, and it wasn't tested that this saddle still joins the two states.", "r²SCAN+rVV10": 17.4, "r²SCAN": 6.5, "PBEsol": 17.8, "HSE06": 3.5}]}, {"quantity": "the polarisation that reverses by the tetragonal structure, in μC/cm²", "methods_and_checks": ["DFT, from structures that the learned potential PET-MAD proposed. Each semilocal functional has its own relaxations, and any other method is a single point on those of r²SCAN+rVV10. The nearest checks against measurements follow, for r²SCAN+rVV10. The polarisation by the tetragonal route, against spontaneous ones inferred from Y-doped HfO2 films: 12% off on 3 values (mark 20%). This met our marks. That polarisation, against √3 times the remanent one of (111) HfO2 films with Ce, Y or Zr: 2.1 times as large on 5 values (mark 20%); the changes are 46% off; 2 of 2 go the right way. This missed our marks. A remanent value counts only the part of a film that is polar and switches."], "members": [{"member": "Mg", "r²SCAN+rVV10": 52.2, "r²SCAN": 49.6, "PBEsol": 53.0, "LDA": 55.8}, {"member": "Ca", "r²SCAN+rVV10": 53.0, "r²SCAN": 50.6, "PBEsol": 53.5, "LDA": 56.1}, {"member": "Sr", "r²SCAN+rVV10": 50.4, "r²SCAN": 47.6, "PBEsol": 50.9, "LDA": 53.6}, {"member": "Ba", "r²SCAN+rVV10": 53.2, "r²SCAN": 48.0, "PBEsol": 53.2, "LDA": 56.6}], "agreement": {"margin": 0.3, "all methods": {"on_each_member's_sign": {"agree": 4, "disagree": 0}, "on_each_pair's_order": {"agree": 3, "disagree": 2, "too_close_to_tell": 1}}, "r²SCAN against r²SCAN+rVV10": {"on_each_member's_sign": {"agree": 4, "disagree": 0}, "on_each_pair's_order": {"agree": 4, "disagree": 1, "too_close_to_tell": 1}, "mean_difference": -3.25, "mean_absolute_difference_as_percent_of_the_mean_size": 6.2, "mean_absolute_difference_in_changes_between_members_as_percent_of_their_mean_size": 93.5}, "PBEsol against r²SCAN+rVV10": {"on_each_member's_sign": {"agree": 4, "disagree": 0}, "on_each_pair's_order": {"agree": 4, "disagree": 0, "too_close_to_tell": 2}, "mean_difference": 0.45, "mean_absolute_difference_as_percent_of_the_mean_size": 0.9, "mean_absolute_difference_in_changes_between_members_as_percent_of_their_mean_size": 26.1}, "LDA against r²SCAN+rVV10": {"on_each_member's_sign": {"agree": 4, "disagree": 0}, "on_each_pair's_order": {"agree": 4, "disagree": 0, "too_close_to_tell": 2}, "mean_difference": 3.32, "mean_absolute_difference_as_percent_of_the_mean_size": 6.4, "mean_absolute_difference_in_changes_between_members_as_percent_of_their_mean_size": 18.5}}}, {"quantity": "the polarisation that reverses across the cation planes, in μC/cm²", "methods_and_checks": ["DFT, from structures that the learned potential PET-MAD proposed. Each semilocal functional has its own relaxations, and any other method is a single point on those of r²SCAN+rVV10. The nearest checks against measurements follow, for r²SCAN+rVV10. The polarisation by the tetragonal route, against spontaneous ones inferred from Y-doped HfO2 films: 12% off on 3 values (mark 20%). This met our marks. That polarisation, against √3 times the remanent one of (111) HfO2 films with Ce, Y or Zr: 2.1 times as large on 5 values (mark 20%); the changes are 46% off; 2 of 2 go the right way. This missed our marks. A remanent value counts only the part of a film that is polar and switches."], "members": [{"member": "Mg", "r²SCAN+rVV10": 69.5, "r²SCAN": 71.3, "PBEsol": 69.2, "LDA": 68.7}, {"member": "Ca", "r²SCAN+rVV10": 68.0, "r²SCAN": 69.7, "PBEsol": 67.9, "LDA": 67.4}, {"member": "Sr", "r²SCAN+rVV10": 72.8, "r²SCAN": 74.3, "PBEsol": 72.3, "LDA": 72.1}, {"member": "Ba", "r²SCAN+rVV10": 63.7, "r²SCAN": 66.4, "PBEsol": 64.0, "LDA": 62.8}], "agreement": {"margin": 0.3, "all methods": {"on_each_member's_sign": {"agree": 4, "disagree": 0}, "on_each_pair's_order": {"agree": 6, "disagree": 0}}, "r²SCAN against r²SCAN+rVV10": {"on_each_member's_sign": {"agree": 4, "disagree": 0}, "on_each_pair's_order": {"agree": 6, "disagree": 0}, "mean_difference": 1.93, "mean_absolute_difference_as_percent_of_the_mean_size": 2.8, "mean_absolute_difference_in_changes_between_members_as_percent_of_their_mean_size": 12.8}, "PBEsol against r²SCAN+rVV10": {"on_each_member's_sign": {"agree": 4, "disagree": 0}, "on_each_pair's_order": {"agree": 6, "disagree": 0}, "mean_difference": -0.15, "mean_absolute_difference_as_percent_of_the_mean_size": 0.4, "mean_absolute_difference_in_changes_between_members_as_percent_of_their_mean_size": 9.0}, "LDA against r²SCAN+rVV10": {"on_each_member's_sign": {"agree": 4, "disagree": 0}, "on_each_pair's_order": {"agree": 6, "disagree": 0}, "mean_difference": -0.75, "mean_absolute_difference_as_percent_of_the_mean_size": 1.1, "mean_absolute_difference_in_changes_between_members_as_percent_of_their_mean_size": 3.5}}}]}